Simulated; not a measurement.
{"formula": "Sr6ScAl(BO3)6", "space_group": "R-3", "property": "point defect", "of": {"defect": "O vacancy", "site": ["O", "18f", 0.0108, 0.2643, 0.1914]}, "method": {"name": "HSE06 supercell at one k-point, with the atoms held where r²SCAN left them after a search in PBEsol, and corrected for its size", "program": "VASP 6.6.1, with our DFT code for the band gap and the permittivities, and pydefect 0.10.1 for the correction", "known_error": "Seven anion vacancies' levels were 0.5 eV from measured ones on average."}, "notes": ["The remaining notes are on the crystal's structure and ground state.", "The gap in r²SCAN is typically 20 to 30% too narrow, by our tests."], "caution": "Some of these results are doubtful; see the notes after them.", "values": {"host_band_gap_eV": 6.89, "stable_charges": [2, 0, -1, -2], "transition_levels": [{"charges": "+2/0", "above_valence_band_eV": 3.9, "below_conduction_band_eV": 2.99}, {"charges": "0/-1", "above_valence_band_eV": 6.11, "below_conduction_band_eV": 0.78}, {"charges": "-1/-2", "above_valence_band_eV": 6.49, "below_conduction_band_eV": 0.4}]}, "structure": {"cell": {"a": 12.04, "c": 9.002}, "sites": [["Sr", "18f", 0.0401, 0.4727, 0.305], ["Sc", "3a", 0, 0, 0], ["Al", "3b", 0, 0, 0.5], ["B", "18f", 0.056, 0.1864, 0.2388], ["O", "18f", 0.0108, 0.2643, 0.1914], ["O", "18f", 0.0279, 0.8754, 0.1428], ["O", "18f", 0.0439, 0.1501, 0.3862]], "relaxed_in": "r²SCAN", "starting_structure": "a calculated one from the Materials Cloud three-dimensional crystals database, as copied in the data set Massive Atomic Diversity"}, "ground_state": {"method": "r²SCAN", "program": "our DFT code", "energy_above_hull_meV_per_atom": 0, "magnetic_order": "none"}, "notes_on_the_results": {"notes": ["Charges from +2 to −2 were calculated, in a supercell of 128 atoms whose images lie 12.0 Å apart. There, at one mean-value k-point, away from Γ, VASP relaxed eleven defect structures with PBEsol, and then, with r²SCAN, the best at each charge that the defect held. A relaxation stops, often at its first step in the second functional, once it is predicted to gain under 4 meV more in the first or 8 meV in the second, and that gain is counted. One that runs out of steps may have up to 50 meV left. The size correction (after Kumagai and Oba) uses a static permittivity of 9.9 to 10.5 by axis. Of three sites it is on the one that is lowest at a charge of +2, by 0.08 and 0.39 eV in PBEsol. Its other charges were started only there, and on another site its levels may differ.", "VASP then ran HSE06 on five of the defect's structures and on the perfect cell, with the atoms held. Those are the states that were stable in r²SCAN or might become so, and the hybrid hasn't tested any other charge. The valence-band top is the perfect cell's highest level, moved by r²SCAN's step from its k-point to the true top, and the gap of 6.9 eV is HSE06's by our DFT code.", "As the Fermi level rises through the gap, the defect's charge goes from +2 to 0, then −1, then −2. (+2/0) lies 3.90 eV above the valence-band top and 2.99 eV below the conduction-band bottom. It takes more than one electron at once (negative U), and there the charge +1 lies 0.38 eV higher. (0/−1) lies 6.11 eV above the valence-band top and 0.78 eV below the conduction-band bottom. (−1/−2) lies 6.49 eV above the valence-band top and 0.40 eV below the conduction-band bottom.", "Counting from the valence-band top, the study from r²SCAN's energies, in the same gap, has (+2/0) at 3.81 eV; (0/−1) at 6.00 eV; (−1/−2) at 6.46 eV.", "At a charge of +2, its nearest B (at first 1.37 Å away) moves about 0.6 Å outwards. At a charge of 0, its nearest B (at first 1.37 Å away) moves about 0.1 Å inwards. At a charge of −1, with one unpaired electron and 62% of the atoms' spin on one B and one Sc, its nearest B (at first 1.37 Å away) moves about 0.1 Å inwards. At a charge of −2, its nearest B (at first 1.37 Å away) moves about 0.05 Å inwards.", "In the study in r²SCAN, the last electron at a charge of −1 and −2 is bound hardly more deeply, if at all, than one that traps itself in the perfect crystal, which gains 1.24 eV with its self-interaction avoided. So it may belong or pass to the host, and those charges may not be stable. HSE06 often makes so wide a gap too narrow, by a few tenths of an eV or, in the widest, by over 2 eV, so levels may lie further from one edge or both than is given, and one just inside the true gap may be missed."]}, "run_times": {"this_property": ["Our DFT code, r²SCAN single point (32 atoms, 3×3×3 k-mesh): 7 s on 4 vCPUs (Intel Xeon 6975P-C).", "Our DFT code, HSE06 single point with band energies (32 atoms, 3×3×3 k-mesh, bands at 4 k-points): 2.0 min on 16 vCPUs (AMD EPYC).", "Our DFT code, r²SCAN single point with band energies (32 atoms, 4×4×4 k-mesh, bands at 4 k-points): 4 s on 16 vCPUs (AMD EPYC).", "Our DFT code, r²SCAN DFPT Γ-point phonons, permittivity and Born charges with their ground state (32 atoms, 3×3×3 k-mesh, further k-points of its own for the field's response): 55 s on 16 vCPUs (AMD EPYC).", "pydefect, finite-size charge corrections, 18 runs: 2 to 4 s each on 4 vCPUs, summing to 44 s.", "Its runs, timed or not, include those on the perfect crystal, and the semilocal search for the defect's structures."]}}